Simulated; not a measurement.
{"formula": "Ru5Al6", "space_group": "Immm", "property": "relaxed structure and formation energy", "method": {"name": "r²SCAN", "program": "dft", "known_error": "On alloys and other crystals with few anions or none in our tests, it missed measured formation enthalpies by 0.05 eV per atom and volumes by 1.5% on average. Its competing phases and elements may have used any of our builds. Put on one zero, their energies agreed within 0.13 meV per atom in nine of ten, but about one magnetic run in fifty ended in another state."}, "notes": ["A learned potential took the relaxation's first steps, and DFT finished it. No distortion of lower symmetry was looked for, except any that an order of spins or orbitals brings, so the crystal may be unstable against one.", "The hull is built from a list of measured and predicted phases of these elements, in the same method. Most of those were relaxed by a learned potential and then loosely by DFT, which in a few left the potential's cell as it was.", "In our tests the cohesive energies of 22 transition metals missed by 0.4 eV per atom on average, and a compound carries its elements' errors in proportion.", "The states at the Fermi level are averaged over about 0.1 eV.", "A label such as Ru1 counts that element's sites, in the structure's order.", "The formation energy is relative to hcp Ru and fcc Al.", "Our list of phases has no other structure of this formula, so none was compared."], "structure": {"cell": {"a": 4.177, "b": 6.014, "c": 12.475}, "sites": [["Ru", "2a", 0, 0, 0], ["Ru", "4i", 0, 0, 0.3388], ["Ru", "4j", 0.5, 0, 0.1669], ["Al", "4h", 0, 0.2546, 0.5], ["Al", "8l", 0, 0.2482, 0.1668]], "relaxed_in": "r²SCAN", "before_relaxation": {"source": "a calculated one from the Alexandria database", "space_group": "Immm", "cell": {"a": 4.2, "b": 6.057, "c": 12.569}, "sites": [["Ru", "2a", 0, 0, 0], ["Ru", "4i", 0, 0, 0.3379], ["Ru", "4j", 0.5, 0, 0.1655], ["Al", "4h", 0, 0.2507, 0.5], ["Al", "8l", 0, 0.2499, 0.1664]]}}, "values": {"formation_energy_eV_per_atom": -0.629, "energy_above_hull_meV_per_atom": 108, "cohesive_energy_eV_per_atom": 5.45, "band_gap_eV": 0.0, "states_at_fermi_level_per_eV_per_atom": 0.62, "unenhanced_sommerfeld_coefficient_mJ_per_K2_per_mol_of_atoms": 1.46, "density_g_per_cm3": 7.07, "volume_Å3_per_atom": 14.24, "magnetic_order": "none", "dimensions_of_bonding": 3, "is_polar": false, "nearest_neighbours_Å": {"Ru–Al": 2.53}, "neighbours": {"Ru1": "8 Al at 2.56 Å and 4 Ru at 2.95 Å [distorted cuboctahedron]", "Ru2": "8 Al (2 at 2.53, 4 at 2.58 and 2 at 2.61 Å) and 4 Ru (2 at 2.99 and 2 at 3.01 Å) [distorted anticuboctahedron]", "Ru3": "8 Al (2 at 2.55 and 6 at 2.57 Å) and 6 Ru (2 at 2.95, 2 at 2.99 and 2 at 3.01 Å)", "Al1": "6 Ru (2 at 2.53, 2 at 2.55 and 2 at 2.56 Å) and 6 Al (5 at 2.95 and 1 at 3.06 Å)", "Al2": "7 Ru at 2.56 to 2.61 Å and 6 Al at 2.94 to 3.03 Å"}, "lowest_mixture_of_other_formulas": [{"formula": "RuAl", "space_group": "Pm-3m", "share_of_atoms": 0.545, "formation_energy_eV_per_atom": -0.712, "structure_is_from": "the Materials Project"}, {"formula": "Ru2Al3", "space_group": "I4/mmm", "share_of_atoms": 0.455, "formation_energy_eV_per_atom": -0.766, "structure_is_from": "the Materials Project"}], "energy_above_that_mixture_meV_per_atom": 108}, "notes_on_the_results": {"notes": ["No lower state came from starting with parallel or opposed spins."]}, "run_times": {"relaxation_and_ground_state": ["The learned potential PET-MAD, first guess at the structure, which DFT may not use (11 atoms): 14 s on 4 vCPUs (Intel Xeon).", "r²SCAN single point, 11 runs (11 atoms): from 5 s (192 k-points, light settings) to 40 s (192 k-points, spin-polarised, light settings) on 4 vCPUs, summing to 3.1 min.", "r²SCAN relaxation, 2 runs (11 atoms): 23 s (243 k-points, 5 steps) and 34 s (512 k-points, 4 steps) on 4 vCPUs (Intel Xeon).", "r²SCAN single point with band energies (11 atoms, 320 k-points, bands at 233 k-points): 59 s on 4 vCPUs (Intel Xeon Platinum 8124M).", "Together these used 21 vCPU-minutes."]}}